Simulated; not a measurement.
{"material": "Mo₂C on InGaP₂(110)", "family": "semiconductors under one contact", "design": {"semiconductor": "InGaP2", "face": "(110)", "contact": "Mo2C"}, "name": "Mo₂C on InGaP₂(110)", "semiconductor": "InGaP2", "semiconductor_face": "(110)", "contact": "Mo2C", "contact_structure": "ζ-Fe₂N type", "contact_space_group": "Pbcn", "spin": "none, so any magnetic order is left out", "terminating_element": null, "segregated_element": null, "method": "Periodic cells of alternating semiconductor and contact, each with two interfaces and its own orientation of the contact, which takes the strain. The learned potential PET-MAD chose each cell's endings and arrangement. Our DFT code then relaxed all but the semiconductor's middle in r²SCAN (PAW, 480 eV). A barrier joins r²SCAN's Fermi level to the bulk's HSE06 band edges through the electrostatic potential in that middle, with spin–orbit coupling in the valence edge. It and the interface energy are means of the cell's two interfaces. The interface energy is against the bulk semiconductor and the strained contact, whose strain energy is the learned potential's, at the chemical potentials given, which are in the middle of any range that is left free, and against the pure element for any added atoms. That with no reservoir has each cell at the potentials that favour it least, of those that the two crystals allow with the difference between the two mixed elements held as given. A relaxation has settled once its forces are under 0.12 eV/Å and the next step promises under 0.03 eV, or once they are under 0.35 eV/Å and two steps have gained under 0.03 eV.", "check_against_measurements": {"summary": "The calculated electron barriers were compared with 84 published values, for cleanly laid metals and a few silicides on 16 semiconductors, and their difference between two semiconductors under one contact was 0.42 eV off (root mean square), or 0.38 eV without two partly finished cases. Diamond, SiC, GaN and ZnO were then set aside, as their barriers had been 0.6 to 1.2 eV off in separate checks of changing the contact, and on the other eleven it was 0.30 eV off, against 0.58 eV for predicting none, with barriers that were 0.16 eV too low on average, and nearly 0.4 eV on ZnS, ZnTe and CdTe. The difference between two contacts on one III–V crystal was worse than predicting none, and so was that between two nitrides or other such compounds on Si or Ge. On Ge, counting a later comparison, six of the seven contacts that were calculated under 0.35 eV measure 0.49 to 0.60. The ordered alloys, InAs, GaSb, AlSb, AlP, BP, BAs, BeTe, CdSe, the polar faces of CdS, compound contacts on any of these but Si and Ge, hole barriers, interface energies and the effect of changing the face are unchecked.", "properties": {"electron barrier": {"bar": "missed, with an error in a change of 0.42 eV, against a bar of 0.40 and 1.50 for predicting no change, once two partly finished cases are counted", "least_change_taken_as_resolved": "0.45 eV"}}, "failed": {"a barrier's change between two contacts on one III–V crystal": "an error in a change of 0.22 eV, against a bar of 0.40 and 0.17 for predicting no change", "a barrier's change between two nitrides or other such compounds on Si or Ge": "an error in a change of 0.36 eV, against a bar of 0.40 and 0.26 for predicting no change"}}, "notes": ["every interface is clean and at 0 K; the search lets the outer 3 to 4 Å of each crystal mix, which for a reactive metal can take up most or all of the contact, as that may be only 11 Å thick", "the search is short and can miss the lowest arrangement, and the barriers have no image lowering or band bending", "the k-mesh is shifted to leave out the zone's centre, so states at a band's very edge aren't sampled; a negative barrier means that the Fermi level lies in the band, and its size is rough", "VASP supplied the band edges' small steps from the k-mesh to the true extrema, and the spin–orbit shift", "the two mixed elements' chemical potentials differ as the energies of formation of InP and GaP do, or as nearly as the contact allows", "InGaP₂ is an ordered crystal, which stands for the alloy with equal parts"], "electron_barrier_eV": 0.59, "hole_barrier_eV": 1.14, "hse06_band_gap_eV": 1.73, "interface_energy_J_per_m2": 1.45, "interface_energy_with_no_reservoir_J_per_m2": 1.66, "values_are": "means over the cells", "cells_without_a_result": 0, "barrier_standard_error_eV": 0.1, "barrier_standard_error_is": "from the 0.14 eV by which such a contact's cells usually scatter", "chemical_potentials_against_the_elements_eV": {"In": -0.35, "Ga": -0.64, "P": -0.35, "Mo": -0.13, "C": -0.26}, "cells": [{"contact_face": "(100)", "contact_strains_percent": [2.4, -5.6], "area_angstrom2": 91.5, "formula": "C30Ga32In28Mo72P62", "electron_barrier_eV": 0.56, "hole_barrier_eV": 1.17, "interface_energy_J_per_m2": 1.38, "rough_electron_barriers_at_the_semiconductors_upper_and_lower_faces_from_the_field_in_its_middle_eV": [0.62, 0.5], "k_mesh": [6, 2, 1], "largest_force_eV_per_angstrom": 0.062, "relaxation_settled": true, "thickest_mixed_layer_angstrom": 0.0, "contact_atoms": 102, "contact_atoms_over_3.6_angstrom_from_the_semiconductors": 67, "structure_from_the_learned_potential": {"lattice_angstrom": [[0.0, 5.714, 0.0], [-16.008, 0.0, 0.0], [6.434, -0.997, 44.407]], "species": ["Mo", "Mo", "Mo", "Mo", "Mo", "Mo", "Mo", "Mo", "Mo", "Mo", "Mo", "Mo", "C", "C", "C", "C", "C", "C", "Mo", "Mo", "Mo", "Mo", "Mo", "Mo", "Mo", "Mo", "Mo", "Mo", "Mo", "Mo", "P", "P", "P", "P", "P", "Ga", "Ga", "Ga", "Ga", "In", "In", "In", "P", "In", "P", "P", "P", "P", "P", "P", "P", "Ga", "Ga", "Ga", "Ga", "In", "In", "In", "In", "P", "P", "P", "P", "Ga", "P", "Ga", "P", "Ga", "P", "Ga", "P", "P", "In", "P", "In", "P", "In", "P", "In", "Ga", "P", "Ga", "P", "Ga", "P", "Ga", "P", "P", "In", "P", "In", "P", "In", "P", "In", "Ga", "P", "Ga", "P", "Ga", "P", "Ga", "P", "P", "In", "P", "In", "P", "In", "P", "In", "Ga", "P", "Ga", "P", "Ga", "P", "Ga", "P", "P", "P", "P", "P", "In", "In", "In", "In", "Ga", "Ga", "Ga", "Ga", "P", "P", "P", "P", "P", "In", "P", "P", "P", "In", "In", "In", "Ga", "Ga", "Ga", "Ga", "P", "P", "P", "P", "P", "Mo", "Mo", "Mo", "Mo", "Mo", "Mo", "Mo", "Mo", "Mo", "Mo", "Mo", "Mo", "C", "C", "C", "C", "C", "C", "Mo", "Mo", "Mo", "Mo", "Mo", "Mo", "Mo", "Mo", "Mo", "Mo", "Mo", "Mo", "C", "C", "C", "C", "C", "C", "Mo", "Mo", "Mo", "Mo", "Mo", "Mo", "Mo", "Mo", "Mo", "Mo", "Mo", "Mo", "C", "C", "C", "C", "C", "C", "Mo", "Mo", "Mo", "Mo", "Mo", "Mo", "Mo", "Mo", "Mo", "Mo", "Mo", "Mo", "C", "C", "C", "C", "C", "C"], "cartesian_positions_angstrom": [[-15.469, 5.205, -18.591], [-12.772, 3.841, -18.614], [-2.125, 3.746, -18.581], [-10.139, 5.192, -18.587], [-4.732, 5.174, -18.522], [-7.412, 3.747, -18.546], [-4.812, 2.321, -18.624], [-10.152, 2.307, -18.564], [-7.455, 0.93, -18.542], [-2.15, 0.863, -18.533], [-12.844, 0.999, -18.528], [-15.48, 2.328, -18.504], [-14.477, 3.829, -17.385], [-9.196, 3.725, -17.39], [-6.489, 5.2, -17.369], [-11.916, 5.249, -17.374], [-1.159, 5.197, -17.299], [-3.89, 3.636, -17.299], [-8.363, 5.302, -16.333], [-3.305, 1.847, -16.324], [-13.524, 2.356, -16.288], [-10.988, 1.007, -16.241], [-5.737, 3.633, -16.176], [-0.159, 3.827, -16.164], [-10.925, 3.816, -16.172], [-0.346, 1.111, -16.13], [-8.295, 2.327, -16.098], [-13.648, 5.338, -16.104], [-2.838, 4.826, -16.075], [-5.694, 0.78, -15.928], [-1.827, 2.798, -14.741], [-9.913, 5.402, -14.481], [-10.054, 2.353, -14.452], [-14.519, 1.384, -14.391], [-6.586, 2.323, -14.321], [-4.307, 5.286, -14.072], [-7.125, 5.095, -14.065], [-15.723, 5.121, -14.041], [-12.311, 4.852, -14.032], [-2.009, 2.899, -12.173], [-14.07, 2.624, -12.082], [-9.928, 2.927, -12.0], [-4.049, 4.396, -11.924], [-6.026, 2.804, -11.874], [-15.947, 4.34, -11.879], [-7.9, 4.468, -11.884], [-12.092, 4.231, -11.83], [-1.989, 1.313, -10.146], [-10.002, 1.288, -10.063], [-14.018, 1.256, -9.982], [-5.964, 1.27, -9.929], [-3.968, 5.703, -9.958], [-12.029, 5.696, -9.958], [0.0, 5.698, -9.945], [-7.982, 5.749, -9.925], [-1.995, 2.804, -8.051], [-10.008, 2.825, -8.022], [-14.008, 2.866, -8.005], [-5.986, 2.889, -7.971], [-0.021, 4.387, -7.986], [-3.963, 4.396, -7.989], [-8.016, 4.392, -7.989], [-11.991, 4.393, -7.987], [-12.006, 0.0, -6.003], [-14.007, 1.308, -6.003], [-8.004, 0.0, -6.003], [-10.005, 1.308, -6.003], [-4.002, 0.0, -6.003], [-6.003, 1.308, -6.003], [0.0, 0.0, -6.003], [-2.001, 1.308, -6.003], [-12.006, 4.406, -4.002], [-14.007, 2.857, -4.002], [-8.004, 4.406, -4.002], [-10.005, 2.857, -4.002], [-4.002, 4.406, -4.002], [-6.003, 2.857, -4.002], [0.0, 4.406, -4.002], [-2.001, 2.857, -4.002], [-12.006, 0.0, -2.001], [-14.007, 1.308, -2.001], [-8.004, 0.0, -2.001], [-10.005, 1.308, -2.001], [-4.002, 0.0, -2.001], [-6.003, 1.308, -2.001], [0.0, 0.0, -2.001], [-2.001, 1.308, -2.001], [-12.006, 4.406, 0.0], [-14.007, 2.857, 0.0], [-8.004, 4.406, 0.0], [-10.005, 2.857, 0.0], [-4.002, 4.406, 0.0], [-6.003, 2.857, 0.0], [0.0, 4.406, 0.0], [-2.001, 2.857, 0.0], [-12.006, 0.0, 2.001], [-14.007, 1.308, 2.001], [-8.004, 0.0, 2.001], [-10.005, 1.308, 2.001], [-4.002, 0.0, 2.001], [-6.003, 1.308, 2.001], [0.0, 0.0, 2.001], [-2.001, 1.308, 2.001], [-12.006, 4.406, 4.002], [-14.007, 2.857, 4.002], [-8.004, 4.406, 4.002], [-10.005, 2.857, 4.002], [-4.002, 4.406, 4.002], [-6.003, 2.857, 4.002], [0.0, 4.406, 4.002], [-2.001, 2.857, 4.002], [-12.006, 0.0, 6.003], [-14.007, 1.308, 6.003], [-8.004, 0.0, 6.003], [-10.005, 1.308, 6.003], [-4.002, 0.0, 6.003], [-6.003, 1.308, 6.003], [0.0, 0.0, 6.003], [-2.001, 1.308, 6.003], [-3.997, 4.382, 7.978], [-0.014, 4.404, 7.988], [-8.029, 4.384, 7.99], [-11.985, 4.405, 8.007], [-14.001, 2.883, 7.979], [-6.019, 2.854, 8.004], [-2.004, 2.834, 8.017], [-10.006, 2.816, 8.04], [-0.029, 5.754, 9.931], [-4.015, 5.7, 9.938], [-11.974, 5.743, 9.97], [-8.034, 5.645, 9.992], [-6.036, 1.209, 9.955], [-14.002, 1.286, 9.964], [-2.026, 1.324, 10.06], [-9.99, 1.314, 10.11], [-4.091, 4.315, 11.854], [-13.96, 2.926, 11.83], [-15.945, 4.467, 11.884], [-11.989, 4.486, 11.963], [-7.996, 4.217, 11.931], [-5.993, 2.651, 11.975], [-1.957, 2.892, 12.111], [-10.084, 2.779, 12.22], [-15.505, 5.425, 14.015], [-4.575, 5.025, 14.021], [-7.734, 4.84, 14.154], [-12.582, 5.071, 14.215], [-5.448, 1.6, 14.281], [-1.874, 1.428, 14.34], [-13.764, 2.723, 14.363], [-1.991, 4.228, 14.57], [-10.145, 1.995, 14.671], [-3.666, 1.374, 15.998], [-6.24, 5.65, 16.035], [-11.905, 2.972, 16.014], [-9.13, 3.889, 16.091], [-0.98, 5.713, 16.18], [-14.398, 4.263, 16.194], [-14.256, 1.228, 16.129], [-6.261, 2.723, 16.197], [-1.048, 2.753, 16.212], [-11.391, 0.235, 16.264], [-8.69, 0.932, 16.265], [-3.616, 4.344, 16.332], [-10.803, 4.194, 17.296], [-8.089, 2.682, 17.314], [-2.775, 2.722, 17.364], [-0.104, 4.211, 17.387], [-5.474, 4.24, 17.382], [-13.489, 2.755, 17.386], [-12.481, 1.304, 18.486], [-9.814, 5.58, 18.556], [-4.517, 5.664, 18.572], [-1.832, 1.314, 18.567], [-15.194, 5.642, 18.595], [-7.154, 1.347, 18.608], [-4.54, 2.774, 18.541], [-1.85, 4.213, 18.58], [-7.223, 4.205, 18.544], [-15.198, 2.768, 18.568], [-12.514, 4.188, 18.554], [-9.858, 2.751, 18.571], [-5.432, 1.351, 19.817], [-10.764, 1.318, 19.769], [-0.11, 1.334, 19.802], [-2.784, 5.64, 19.796], [-8.098, 5.619, 19.809], [-13.434, 5.634, 19.768], [-3.71, 4.185, 20.972], [-9.055, 4.142, 20.957], [-14.37, 4.161, 20.951], [-6.374, 2.807, 20.977], [-11.703, 2.792, 20.949], [-1.04, 2.781, 20.981], [-6.37, 5.652, 21.023], [-11.714, 5.644, 20.994], [-1.045, 5.637, 21.02], [-3.71, 1.324, 21.03], [-9.035, 1.314, 21.011], [-14.382, 1.297, 21.032], [-5.44, 4.204, 22.216], [-10.778, 4.189, 22.198], [-0.095, 4.179, 22.192], [-2.767, 2.788, 22.208], [-8.113, 2.779, 22.214], [-13.433, 2.761, 22.189], [-1.826, 1.321, 23.388], [-7.166, 1.325, 23.384], [-12.514, 1.307, 23.401], [-4.488, 5.666, 23.384], [-9.841, 5.654, 23.393], [-15.169, 5.634, 23.376], [-4.496, 2.807, 23.432], [-9.848, 2.798, 23.46], [-15.164, 2.784, 23.43], [-1.82, 4.185, 23.442], [-7.183, 4.186, 23.446], [-12.489, 4.133, 23.452], [-5.442, 1.355, 24.612], [-10.786, 1.317, 24.641], [-0.106, 1.321, 24.587], [-2.756, 5.632, 24.625], [-8.123, 5.662, 24.619], [-13.443, 5.592, 24.601]]}, "structure_relaxed_in_r2scan": {"lattice_angstrom": [[0.0, 5.714, 0.0], [-16.008, 0.0, 0.0], [6.467, -1.034, 44.423]], "species": ["Mo", "Mo", "Mo", "Mo", "Mo", "Mo", "Mo", "Mo", "Mo", "Mo", "Mo", "Mo", "C", "C", "C", "C", "C", "C", "Mo", "Mo", "Mo", "Mo", "Mo", "Mo", "Mo", "Mo", "Mo", "Mo", "Mo", "Mo", "P", "P", "P", "P", "P", "Ga", "Ga", "Ga", "Ga", "In", "In", "In", "P", "In", "P", "P", "P", "P", "P", "P", "P", "Ga", "Ga", "Ga", "Ga", "In", "In", "In", "In", "P", "P", "P", "P", "Ga", "P", "Ga", "P", "Ga", "P", "Ga", "P", "P", "In", "P", "In", "P", "In", "P", "In", "Ga", "P", "Ga", "P", "Ga", "P", "Ga", "P", "P", "In", "P", "In", "P", "In", "P", "In", "Ga", "P", "Ga", "P", "Ga", "P", "Ga", "P", "P", "In", "P", "In", "P", "In", "P", "In", "Ga", "P", "Ga", "P", "Ga", "P", "Ga", "P", "P", "P", "P", "P", "In", "In", "In", "In", "Ga", "Ga", "Ga", "Ga", "P", "P", "P", "P", "P", "In", "P", "P", "P", "In", "In", "In", "Ga", "Ga", "Ga", "Ga", "P", "P", "P", "P", "P", "Mo", "Mo", "Mo", "Mo", "Mo", "Mo", "Mo", "Mo", "Mo", "Mo", "Mo", "Mo", "C", "C", "C", "C", "C", "C", "Mo", "Mo", "Mo", "Mo", "Mo", "Mo", "Mo", "Mo", "Mo", "Mo", "Mo", "Mo", "C", "C", "C", "C", "C", "C", "Mo", "Mo", "Mo", "Mo", "Mo", "Mo", "Mo", "Mo", "Mo", "Mo", "Mo", "Mo", "C", "C", "C", "C", "C", "C", "Mo", "Mo", "Mo", "Mo", "Mo", "Mo", "Mo", "Mo", "Mo", "Mo", "Mo", "Mo", "C", "C", "C", "C", "C", "C"], "cartesian_positions_angstrom": [[-15.467, 5.224, -18.627], [-12.788, 3.871, -18.657], [-2.158, 3.826, -18.626], [-10.134, 5.217, -18.627], [-4.744, 5.238, -18.546], [-7.466, 3.802, -18.573], [-4.801, 2.375, -18.648], [-10.164, 2.351, -18.56], [-7.46, 0.96, -18.594], [-2.127, 0.937, -18.506], [-12.836, 1.01, -18.565], [-15.478, 2.363, -18.537], [-14.487, 3.877, -17.398], [-9.2, 3.788, -17.376], [-6.512, 5.243, -17.39], [-11.912, 5.235, -17.375], [-1.146, 5.219, -17.332], [-3.887, 3.697, -17.318], [-8.39, 5.374, -16.332], [-3.304, 1.863, -16.371], [-13.632, 2.317, -16.376], [-11.008, 1.08, -16.345], [-5.746, 3.684, -16.234], [-0.165, 3.881, -16.193], [-10.864, 3.888, -16.12], [-0.336, 1.122, -16.165], [-8.273, 2.392, -16.081], [-13.634, 5.34, -16.11], [-2.825, 4.845, -16.084], [-5.681, 0.831, -15.987], [-1.8, 2.781, -14.763], [-9.906, 5.581, -14.48], [-10.047, 2.327, -14.441], [-14.42, 1.397, -14.369], [-6.537, 2.366, -14.345], [-4.371, 5.306, -14.099], [-7.152, 5.134, -14.101], [-15.671, 5.129, -14.074], [-12.305, 4.821, -14.037], [-1.999, 2.902, -12.197], [-14.096, 2.609, -12.062], [-9.935, 2.944, -11.993], [-4.041, 4.4, -11.952], [-6.027, 2.822, -11.886], [-15.945, 4.35, -11.902], [-7.912, 4.489, -11.914], [-12.113, 4.221, -11.823], [-1.993, 1.312, -10.152], [-10.011, 1.289, -10.065], [-14.028, 1.246, -9.961], [-5.975, 1.271, -9.945], [-3.974, 5.698, -9.984], [-12.035, 5.692, -9.959], [-0.009, 5.684, -9.957], [-7.991, 5.744, -9.941], [-2.004, 2.8, -8.065], [-10.011, 2.824, -8.031], [-14.014, 2.868, -8.01], [-5.988, 2.884, -7.99], [-0.029, 4.383, -7.98], [-3.97, 4.401, -7.992], [-8.018, 4.392, -7.988], [-11.996, 4.392, -7.978], [-12.006, 0.0, -6.003], [-14.007, 1.308, -6.003], [-8.004, 0.0, -6.003], [-10.005, 1.308, -6.003], [-4.002, 0.0, -6.003], [-6.003, 1.308, -6.003], [0.0, 0.0, -6.003], [-2.001, 1.308, -6.003], [-12.006, 4.406, -4.002], [-14.007, 2.857, -4.002], [-8.004, 4.406, -4.002], [-10.005, 2.857, -4.002], [-4.002, 4.406, -4.002], [-6.003, 2.857, -4.002], [0.0, 4.406, -4.002], [-2.001, 2.857, -4.002], [-12.006, 0.0, -2.001], [-14.007, 1.308, -2.001], [-8.004, 0.0, -2.001], [-10.005, 1.308, -2.001], [-4.002, 0.0, -2.001], [-6.003, 1.308, -2.001], [0.0, 0.0, -2.001], [-2.001, 1.308, -2.001], [-12.006, 4.406, 0.0], [-14.007, 2.857, 0.0], [-8.004, 4.406, 0.0], [-10.005, 2.857, 0.0], [-4.002, 4.406, 0.0], [-6.003, 2.857, 0.0], [0.0, 4.406, 0.0], [-2.001, 2.857, 0.0], [-12.006, 0.0, 2.001], [-14.007, 1.308, 2.001], [-8.004, 0.0, 2.001], [-10.005, 1.308, 2.001], [-4.002, 0.0, 2.001], [-6.003, 1.308, 2.001], [0.0, 0.0, 2.001], [-2.001, 1.308, 2.001], [-12.006, 4.406, 4.002], [-14.007, 2.857, 4.002], [-8.004, 4.406, 4.002], [-10.005, 2.857, 4.002], [-4.002, 4.406, 4.002], [-6.003, 2.857, 4.002], [0.0, 4.406, 4.002], [-2.001, 2.857, 4.002], [-12.006, 0.0, 6.003], [-14.007, 1.308, 6.003], [-8.004, 0.0, 6.003], [-10.005, 1.308, 6.003], [-4.002, 0.0, 6.003], [-6.003, 1.308, 6.003], [0.0, 0.0, 6.003], [-2.001, 1.308, 6.003], [-3.998, 4.387, 7.974], [-0.012, 4.413, 7.993], [-8.025, 4.389, 7.987], [-11.984, 4.41, 8.004], [-14.0, 2.885, 7.992], [-6.018, 2.858, 8.01], [-2.003, 2.84, 8.028], [-10.002, 2.823, 8.04], [-0.026, 5.774, 9.946], [-4.014, 5.705, 9.945], [-11.968, 5.747, 9.979], [-8.029, 5.635, 10.01], [-6.036, 1.21, 9.943], [-13.994, 1.296, 9.972], [-2.028, 1.343, 10.074], [-9.98, 1.313, 10.088], [-4.111, 4.336, 11.866], [-13.949, 2.968, 11.818], [-15.939, 4.495, 11.906], [-11.961, 4.491, 11.971], [-7.99, 4.249, 11.973], [-6.002, 2.657, 11.964], [-1.971, 2.938, 12.126], [-10.065, 2.772, 12.201], [-15.45, 5.415, 14.054], [-4.626, 5.024, 14.055], [-7.734, 4.856, 14.211], [-12.51, 5.006, 14.247], [-5.469, 1.62, 14.292], [-1.87, 1.457, 14.335], [-13.763, 2.65, 14.351], [-2.037, 4.253, 14.562], [-10.149, 1.98, 14.642], [-3.671, 1.383, 15.999], [-6.222, 5.704, 16.114], [-11.933, 2.934, 16.016], [-9.181, 3.872, 16.099], [-0.991, 5.707, 16.17], [-14.43, 4.213, 16.18], [-14.255, 1.205, 16.194], [-6.244, 2.748, 16.227], [-1.103, 2.768, 16.21], [-11.367, 0.248, 16.3], [-8.708, 0.941, 16.279], [-3.599, 4.333, 16.346], [-10.833, 4.179, 17.306], [-8.092, 2.704, 17.311], [-2.78, 2.721, 17.372], [-0.116, 4.2, 17.403], [-5.456, 4.244, 17.411], [-13.508, 2.77, 17.403], [-12.512, 1.304, 18.494], [-9.828, 5.627, 18.518], [-4.513, 5.645, 18.613], [-1.837, 1.317, 18.575], [-15.179, 5.669, 18.567], [-7.149, 1.342, 18.588], [-4.51, 2.764, 18.544], [-1.852, 4.197, 18.599], [-7.215, 4.201, 18.569], [-15.186, 2.787, 18.616], [-12.509, 4.172, 18.578], [-9.84, 2.785, 18.594], [-5.424, 1.35, 19.802], [-10.762, 1.327, 19.767], [-0.098, 1.331, 19.8], [-2.758, 5.638, 19.809], [-8.103, 5.625, 19.793], [-13.433, 5.63, 19.775], [-3.689, 4.183, 20.988], [-9.039, 4.16, 20.948], [-14.364, 4.156, 20.958], [-6.363, 2.811, 20.955], [-11.686, 2.797, 20.955], [-1.029, 2.781, 20.991], [-6.361, 5.655, 21.009], [-11.716, 5.649, 21.007], [-1.022, 5.638, 21.024], [-3.693, 1.338, 21.014], [-9.037, 1.315, 21.008], [-14.379, 1.301, 21.038], [-5.421, 4.19, 22.212], [-10.766, 4.188, 22.204], [-0.082, 4.185, 22.196], [-2.75, 2.784, 22.21], [-8.1, 2.788, 22.2], [-13.426, 2.771, 22.204], [-1.818, 1.333, 23.403], [-7.157, 1.313, 23.375], [-12.491, 1.314, 23.412], [-4.488, 5.662, 23.388], [-9.817, 5.668, 23.376], [-15.149, 5.639, 23.402], [-4.472, 2.803, 23.433], [-9.825, 2.803, 23.454], [-15.159, 2.798, 23.444], [-1.816, 4.188, 23.437], [-7.157, 4.185, 23.433], [-12.488, 4.157, 23.461], [-5.423, 1.352, 24.608], [-10.77, 1.325, 24.647], [-0.092, 1.329, 24.609], [-2.751, 5.648, 24.63], [-8.103, 5.655, 24.61], [-13.404, 5.601, 24.616]]}}, {"contact_face": "(001)", "contact_strains_percent": [5.9, -5.6], "area_angstrom2": 114.3, "formula": "C32Ga39In36Mo80P78", "electron_barrier_eV": 0.62, "hole_barrier_eV": 1.11, "interface_energy_J_per_m2": 1.52, "rough_electron_barriers_at_the_semiconductors_upper_and_lower_faces_from_the_field_in_its_middle_eV": [0.48, 0.77], "k_mesh": [6, 2, 1], "largest_force_eV_per_angstrom": 0.107, "relaxation_settled": true, "thickest_mixed_layer_angstrom": 0.0, "contact_atoms": 112, "contact_atoms_over_3.6_angstrom_from_the_semiconductors": 66, "structure_from_the_learned_potential": {"lattice_angstrom": [[0.0, 5.714, 0.0], [-20.01, 0.0, 0.0], [-1.009, -1.612, 42.903]], "species": ["Mo", "Mo", "Mo", "Mo", "Mo", "Mo", "Mo", "Mo", "C", "C", "C", "C", "C", "C", "C", "C", "Mo", "Mo", "Mo", "Mo", "Mo", "Mo", "Mo", "Mo", "Mo", "Mo", "Mo", "Mo", "Mo", "Mo", "Mo", "Mo", "P", "P", "P", "P", "P", "P", "Ga", "Ga", "In", "Ga", "Ga", "Ga", "In", "In", "In", "P", "P", "In", "P", "In", "P", "P", "P", "P", "P", "P", "P", "Ga", "Ga", "Ga", "Ga", "Ga", "In", "In", "In", "In", "In", "P", "P", "P", "P", "P", "Ga", "P", "Ga", "P", "Ga", "P", "Ga", "P", "Ga", "P", "P", "In", "P", "In", "P", "In", "P", "In", "P", "In", "Ga", "P", "Ga", "P", "Ga", "P", "Ga", "P", "Ga", "P", "P", "In", "P", "In", "P", "In", "P", "In", "P", "In", "Ga", "P", "Ga", "P", "Ga", "P", "Ga", "P", "Ga", "P", "P", "In", "P", "In", "P", "In", "P", "In", "P", "In", "Ga", "P", "Ga", "P", "Ga", "P", "Ga", "P", "Ga", "P", "P", "P", "P", "P", "P", "In", "In", "In", "In", "In", "Ga", "Ga", "Ga", "Ga", "Ga", "P", "P", "P", "P", "P", "P", "P", "P", "In", "In", "P", "In", "In", "In", "Ga", "Ga", "Ga", "Ga", "P", "P", "P", "P", "P", "P", "P", "P", "Mo", "Mo", "Mo", "Mo", "Mo", "Mo", "Mo", "Mo", "Mo", "Mo", "Mo", "Mo", "Mo", "Mo", "Mo", "Mo", "C", "C", "C", "C", "C", "C", "C", "C", "Mo", "Mo", "Mo", "Mo", "Mo", "Mo", "Mo", "Mo", "Mo", "Mo", "Mo", "Mo", "Mo", "Mo", "Mo", "Mo", "C", "C", "C", "C", "C", "C", "C", "C", "Mo", "Mo", "Mo", "Mo", "Mo", "Mo", "Mo", "Mo", "Mo", "Mo", "Mo", "Mo", "Mo", "Mo", "Mo", "Mo", "C", "C", "C", "C", "C", "C", "C", "C", "Mo", "Mo", "Mo", "Mo", "Mo", "Mo", "Mo", "Mo"], "cartesian_positions_angstrom": [[-8.778, 4.881, -18.545], [-13.792, 4.884, -18.543], [-3.839, 2.086, -18.478], [-8.825, 1.997, -18.503], [-13.83, 2.045, -18.515], [-18.812, 4.955, -18.479], [-3.848, 4.925, -18.452], [-18.823, 2.098, -18.456], [-2.574, 0.661, -17.617], [-10.037, 3.448, -17.621], [-12.574, 0.641, -17.626], [-15.034, 3.447, -17.581], [-0.032, 3.541, -17.564], [-17.57, 0.701, -17.57], [-5.097, 3.516, -17.484], [-7.598, 0.602, -17.485], [-16.336, 4.912, -16.909], [-11.253, 4.943, -16.859], [-1.326, 2.123, -16.766], [-1.322, 4.984, -16.746], [-11.373, 2.093, -16.698], [-6.424, 2.124, -16.614], [-16.352, 2.101, -16.604], [-6.297, 4.974, -16.552], [-8.805, 3.372, -15.984], [-3.81, 0.639, -15.947], [-9.021, 0.458, -15.943], [-3.735, 3.393, -15.917], [-13.816, 0.525, -15.967], [-13.744, 3.541, -15.96], [-18.84, 0.691, -15.876], [-18.819, 3.564, -15.862], [-2.44, 5.002, -14.579], [-0.453, 2.16, -14.561], [-5.196, 2.071, -14.504], [-10.056, 2.008, -14.477], [-12.489, 1.994, -14.489], [-17.558, 2.063, -14.374], [-12.0, 5.031, -14.329], [-15.103, 2.059, -14.212], [-15.918, 5.066, -14.228], [-7.652, 5.059, -14.122], [-5.063, 5.152, -13.991], [-0.095, 5.191, -13.997], [-1.93, 2.805, -12.263], [-5.916, 2.617, -12.039], [-10.038, 2.875, -12.04], [-12.034, 4.424, -12.007], [-7.908, 4.224, -11.952], [-14.052, 2.859, -11.934], [-4.041, 4.312, -11.956], [-17.968, 2.908, -11.923], [0.008, 4.382, -11.811], [-16.015, 4.477, -11.752], [-2.035, 1.309, -10.137], [-9.962, 1.259, -10.083], [-5.987, 1.182, -10.004], [-18.036, 1.334, -9.961], [-13.969, 1.322, -9.948], [-11.982, 5.726, -10.014], [-7.976, 5.619, -10.003], [-3.978, 5.628, -9.991], [-0.032, 5.759, -9.923], [-16.015, 5.822, -9.861], [-2.009, 2.816, -8.057], [-9.992, 2.81, -8.041], [-5.995, 2.828, -8.035], [-13.975, 2.895, -7.972], [-18.026, 2.902, -7.972], [-11.964, 4.411, -8.022], [-8.005, 4.371, -7.993], [-3.99, 4.378, -7.986], [-0.034, 4.415, -7.979], [-16.0, 4.412, -7.965], [-16.008, 0.0, -6.003], [-18.009, 1.308, -6.003], [-12.006, 0.0, -6.003], [-14.007, 1.308, -6.003], [-8.004, 0.0, -6.003], [-10.005, 1.308, -6.003], [-4.002, 0.0, -6.003], [-6.003, 1.308, -6.003], [0.0, 0.0, -6.003], [-2.001, 1.308, -6.003], [-16.008, 4.406, -4.002], [-18.009, 2.857, -4.002], [-12.006, 4.406, -4.002], [-14.007, 2.857, -4.002], [-8.004, 4.406, -4.002], [-10.005, 2.857, -4.002], [-4.002, 4.406, -4.002], [-6.003, 2.857, -4.002], [0.0, 4.406, -4.002], [-2.001, 2.857, -4.002], [-16.008, 0.0, -2.001], [-18.009, 1.308, -2.001], [-12.006, 0.0, -2.001], [-14.007, 1.308, -2.001], [-8.004, 0.0, -2.001], [-10.005, 1.308, -2.001], [-4.002, 0.0, -2.001], [-6.003, 1.308, -2.001], [0.0, 0.0, -2.001], [-2.001, 1.308, -2.001], [-16.008, 4.406, 0.0], [-18.009, 2.857, 0.0], [-12.006, 4.406, 0.0], [-14.007, 2.857, 0.0], [-8.004, 4.406, 0.0], [-10.005, 2.857, 0.0], [-4.002, 4.406, 0.0], [-6.003, 2.857, 0.0], [0.0, 4.406, 0.0], [-2.001, 2.857, 0.0], [-16.008, 0.0, 2.001], [-18.009, 1.308, 2.001], [-12.006, 0.0, 2.001], [-14.007, 1.308, 2.001], [-8.004, 0.0, 2.001], [-10.005, 1.308, 2.001], [-4.002, 0.0, 2.001], [-6.003, 1.308, 2.001], [0.0, 0.0, 2.001], [-2.001, 1.308, 2.001], [-16.008, 4.406, 4.002], [-18.009, 2.857, 4.002], [-12.006, 4.406, 4.002], [-14.007, 2.857, 4.002], [-8.004, 4.406, 4.002], [-10.005, 2.857, 4.002], [-4.002, 4.406, 4.002], [-6.003, 2.857, 4.002], [0.0, 4.406, 4.002], [-2.001, 2.857, 4.002], [-16.008, 0.0, 6.003], [-18.009, 1.308, 6.003], [-12.006, 0.0, 6.003], [-14.007, 1.308, 6.003], [-8.004, 0.0, 6.003], [-10.005, 1.308, 6.003], [-4.002, 0.0, 6.003], [-6.003, 1.308, 6.003], [0.0, 0.0, 6.003], [-2.001, 1.308, 6.003], [-12.005, 4.312, 7.924], [-4.003, 4.403, 7.995], [-8.025, 4.397, 8.002], [-16.005, 4.418, 8.01], [-20.006, 4.427, 8.036], [-6.012, 2.848, 8.01], [-1.994, 2.86, 8.016], [-14.051, 2.823, 8.013], [-18.007, 2.863, 8.011], [-9.977, 2.797, 8.038], [-12.016, 5.812, 9.66], [-4.005, 5.729, 9.961], [-8.103, 5.69, 9.986], [-19.988, 5.787, 10.008], [-15.956, 5.726, 9.996], [-6.064, 1.247, 10.006], [-13.958, 1.284, 10.06], [-2.003, 1.341, 10.075], [-17.951, 1.314, 10.044], [-10.084, 1.288, 10.117], [-4.072, 4.382, 11.896], [-8.338, 4.26, 11.864], [-15.721, 4.326, 11.884], [-13.49, 3.048, 11.88], [-6.184, 2.882, 11.91], [-19.883, 4.496, 11.989], [-1.902, 2.956, 12.051], [-17.868, 2.91, 12.01], [-10.624, 3.02, 12.018], [-3.759, 5.368, 14.055], [-8.51, 5.039, 14.07], [-15.675, 4.873, 14.178], [-19.795, 5.112, 14.294], [-6.269, 1.862, 14.28], [-1.142, 1.821, 14.307], [-18.739, 1.882, 14.301], [-13.698, 1.928, 14.299], [-16.001, 1.885, 14.327], [-11.001, 4.838, 14.36], [-10.78, 1.98, 14.453], [-4.503, 3.178, 14.787], [-12.335, 0.556, 15.721], [-17.415, 0.417, 15.752], [-17.392, 3.365, 15.78], [-2.316, 3.251, 15.845], [-12.364, 3.412, 15.787], [-2.139, 0.302, 15.87], [-7.159, 0.375, 15.928], [-7.417, 3.244, 15.928], [-9.77, 4.74, 16.519], [-19.803, 1.937, 16.572], [-14.862, 1.883, 16.538], [-9.771, 1.901, 16.6], [-4.814, 4.687, 16.672], [-4.846, 1.798, 16.688], [-14.793, 4.736, 16.659], [-19.87, 4.753, 16.803], [-3.528, 0.398, 17.479], [-11.063, 3.35, 17.422], [-16.116, 3.332, 17.436], [-8.554, 0.43, 17.47], [-13.58, 0.495, 17.452], [-18.578, 0.507, 17.5], [-6.111, 3.264, 17.52], [-1.091, 3.274, 17.544], [-12.312, 1.907, 18.31], [-17.328, 1.912, 18.352], [-2.347, 1.86, 18.392], [-12.311, 4.788, 18.349], [-17.314, 4.784, 18.385], [-2.325, 4.707, 18.462], [-7.361, 1.859, 18.443], [-7.301, 4.745, 18.454], [-19.84, 0.446, 19.217], [-4.823, 0.44, 19.25], [-9.839, 0.435, 19.165], [-14.837, 0.458, 19.161], [-19.812, 3.297, 19.24], [-4.814, 3.28, 19.202], [-9.822, 3.304, 19.159], [-14.809, 3.316, 19.14], [-1.082, 1.873, 20.119], [-6.08, 1.874, 20.137], [-11.07, 1.882, 20.058], [-16.069, 1.9, 20.071], [-18.567, 4.748, 20.108], [-3.601, 4.72, 20.151], [-8.588, 4.726, 20.112], [-13.57, 4.742, 20.058], [-17.308, 0.461, 20.982], [-2.327, 0.445, 21.015], [-7.312, 0.42, 21.027], [-12.311, 0.448, 20.957], [-17.317, 3.311, 20.985], [-2.325, 3.3, 21.019], [-7.347, 3.282, 21.032], [-12.319, 3.302, 20.955], [-19.815, 4.759, 21.822], [-4.85, 4.752, 21.849], [-9.831, 4.75, 21.796], [-14.824, 4.753, 21.764], [-19.824, 1.901, 21.829], [-4.837, 1.903, 21.842], [-9.81, 1.872, 21.782], [-14.807, 1.894, 21.779], [-18.571, 0.472, 22.709], [-3.584, 0.478, 22.724], [-8.558, 0.447, 22.725], [-13.571, 0.446, 22.669], [-1.066, 3.332, 22.712], [-6.115, 3.317, 22.745], [-11.07, 3.297, 22.669], [-16.071, 3.32, 22.68], [-17.322, 1.9, 23.605], [-2.33, 1.917, 23.621], [-7.345, 1.89, 23.685], [-12.31, 1.86, 23.563], [-17.308, 4.76, 23.602], [-2.311, 4.773, 23.603], [-7.334, 4.747, 23.697], [-12.314, 4.727, 23.576]]}, "structure_relaxed_in_r2scan": {"lattice_angstrom": [[0.0, 5.714, 0.0], [-20.01, 0.0, 0.0], [-1.022, -1.635, 42.917]], "species": ["Mo", "Mo", "Mo", "Mo", "Mo", "Mo", "Mo", "Mo", "C", "C", "C", "C", "C", "C", "C", "C", "Mo", "Mo", "Mo", "Mo", "Mo", "Mo", "Mo", "Mo", "Mo", "Mo", "Mo", "Mo", "Mo", "Mo", "Mo", "Mo", "P", "P", "P", "P", "P", "P", "Ga", "Ga", "In", "Ga", "Ga", "Ga", "In", "In", "In", "P", "P", "In", "P", "In", "P", "P", "P", "P", "P", "P", "P", "Ga", "Ga", "Ga", "Ga", "Ga", "In", "In", "In", "In", "In", "P", "P", "P", "P", "P", "Ga", "P", "Ga", "P", "Ga", "P", "Ga", "P", "Ga", "P", "P", "In", "P", "In", "P", "In", "P", "In", "P", "In", "Ga", "P", "Ga", "P", "Ga", "P", "Ga", "P", "Ga", "P", "P", "In", "P", "In", "P", "In", "P", "In", "P", "In", "Ga", "P", "Ga", "P", "Ga", "P", "Ga", "P", "Ga", "P", "P", "In", "P", "In", "P", "In", "P", "In", "P", "In", "Ga", "P", "Ga", "P", "Ga", "P", "Ga", "P", "Ga", "P", "P", "P", "P", "P", "P", "In", "In", "In", "In", "In", "Ga", "Ga", "Ga", "Ga", "Ga", "P", "P", "P", "P", "P", "P", "P", "P", "In", "In", "P", "In", "In", "In", "Ga", "Ga", "Ga", "Ga", "P", "P", "P", "P", "P", "P", "P", "P", "Mo", "Mo", "Mo", "Mo", "Mo", "Mo", "Mo", "Mo", "Mo", "Mo", "Mo", "Mo", "Mo", "Mo", "Mo", "Mo", "C", "C", "C", "C", "C", "C", "C", "C", "Mo", "Mo", "Mo", "Mo", "Mo", "Mo", "Mo", "Mo", "Mo", "Mo", "Mo", "Mo", "Mo", "Mo", "Mo", "Mo", "C", "C", "C", "C", "C", "C", "C", "C", "Mo", "Mo", "Mo", "Mo", "Mo", "Mo", "Mo", "Mo", "Mo", "Mo", "Mo", "Mo", "Mo", "Mo", "Mo", "Mo", "C", "C", "C", "C", "C", "C", "C", "C", "Mo", "Mo", "Mo", "Mo", "Mo", "Mo", "Mo", "Mo"], "cartesian_positions_angstrom": [[-8.753, 4.873, -18.567], [-13.782, 4.873, -18.534], [-3.842, 2.064, -18.508], [-8.854, 1.993, -18.536], [-13.833, 2.063, -18.525], [-18.793, 4.94, -18.493], [-3.824, 4.923, -18.479], [-18.847, 2.096, -18.492], [-2.56, 0.661, -17.627], [-10.063, 3.449, -17.636], [-12.57, 0.655, -17.607], [-15.07, 3.45, -17.577], [-0.037, 3.56, -17.575], [-17.568, 0.731, -17.586], [-5.08, 3.534, -17.516], [-7.578, 0.622, -17.509], [-16.272, 4.993, -16.901], [-11.216, 4.97, -16.85], [-1.333, 2.149, -16.786], [-1.346, 4.985, -16.734], [-11.367, 2.114, -16.659], [-6.423, 2.146, -16.661], [-16.417, 2.172, -16.592], [-6.263, 4.997, -16.554], [-8.758, 3.409, -16.064], [-3.782, 0.664, -15.942], [-8.994, 0.479, -15.99], [-3.742, 3.402, -15.961], [-13.849, 0.571, -15.998], [-13.771, 3.53, -15.953], [-18.845, 0.687, -15.904], [-18.876, 3.551, -15.844], [-2.419, 4.995, -14.56], [-0.498, 2.12, -14.568], [-5.211, 2.087, -14.509], [-9.886, 2.074, -14.477], [-12.521, 1.993, -14.448], [-17.588, 2.042, -14.36], [-12.118, 5.067, -14.321], [-15.112, 2.058, -14.208], [-15.811, 5.042, -14.199], [-7.705, 5.047, -14.144], [-5.001, 4.985, -14.038], [0.006, 5.133, -13.989], [-1.932, 2.812, -12.273], [-5.97, 2.596, -12.027], [-10.061, 2.875, -12.051], [-12.039, 4.445, -12.008], [-7.924, 4.241, -11.947], [-14.035, 2.844, -11.936], [-4.073, 4.267, -11.93], [-17.951, 2.893, -11.924], [0.019, 4.372, -11.792], [-16.001, 4.459, -11.753], [-2.035, 1.3, -10.139], [-9.966, 1.267, -10.08], [-5.995, 1.169, -9.984], [-18.034, 1.323, -9.958], [-13.975, 1.313, -9.943], [-11.984, 5.728, -10.013], [-7.989, 5.612, -9.999], [-3.983, 5.62, -9.992], [-0.032, 5.754, -9.915], [-16.014, 5.807, -9.868], [-2.011, 2.809, -8.069], [-10.0, 2.811, -8.047], [-5.998, 2.829, -8.041], [-13.978, 2.892, -7.983], [-18.026, 2.898, -7.985], [-11.969, 4.413, -8.012], [-8.009, 4.365, -7.981], [-3.992, 4.373, -7.976], [-0.036, 4.407, -7.967], [-16.003, 4.408, -7.956], [-16.008, 0.0, -6.003], [-18.009, 1.308, -6.003], [-12.006, 0.0, -6.003], [-14.007, 1.308, -6.003], [-8.004, 0.0, -6.003], [-10.005, 1.308, -6.003], [-4.002, 0.0, -6.003], [-6.003, 1.308, -6.003], [0.0, 0.0, -6.003], [-2.001, 1.308, -6.003], [-16.008, 4.406, -4.002], [-18.009, 2.857, -4.002], [-12.006, 4.406, -4.002], [-14.007, 2.857, -4.002], [-8.004, 4.406, -4.002], [-10.005, 2.857, -4.002], [-4.002, 4.406, -4.002], [-6.003, 2.857, -4.002], [0.0, 4.406, -4.002], [-2.001, 2.857, -4.002], [-16.008, 0.0, -2.001], [-18.009, 1.308, -2.001], [-12.006, 0.0, -2.001], [-14.007, 1.308, -2.001], [-8.004, 0.0, -2.001], [-10.005, 1.308, -2.001], [-4.002, 0.0, -2.001], [-6.003, 1.308, -2.001], [0.0, 0.0, -2.001], [-2.001, 1.308, -2.001], [-16.008, 4.406, 0.0], [-18.009, 2.857, 0.0], [-12.006, 4.406, 0.0], [-14.007, 2.857, 0.0], [-8.004, 4.406, 0.0], [-10.005, 2.857, 0.0], [-4.002, 4.406, 0.0], [-6.003, 2.857, 0.0], [0.0, 4.406, 0.0], [-2.001, 2.857, 0.0], [-16.008, 0.0, 2.001], [-18.009, 1.308, 2.001], [-12.006, 0.0, 2.001], [-14.007, 1.308, 2.001], [-8.004, 0.0, 2.001], [-10.005, 1.308, 2.001], [-4.002, 0.0, 2.001], [-6.003, 1.308, 2.001], [0.0, 0.0, 2.001], [-2.001, 1.308, 2.001], [-16.008, 4.406, 4.002], [-18.009, 2.857, 4.002], [-12.006, 4.406, 4.002], [-14.007, 2.857, 4.002], [-8.004, 4.406, 4.002], [-10.005, 2.857, 4.002], [-4.002, 4.406, 4.002], [-6.003, 2.857, 4.002], [0.0, 4.406, 4.002], [-2.001, 2.857, 4.002], [-16.008, 0.0, 6.003], [-18.009, 1.308, 6.003], [-12.006, 0.0, 6.003], [-14.007, 1.308, 6.003], [-8.004, 0.0, 6.003], [-10.005, 1.308, 6.003], [-4.002, 0.0, 6.003], [-6.003, 1.308, 6.003], [0.0, 0.0, 6.003], [-2.001, 1.308, 6.003], [-11.999, 4.323, 7.919], [-3.996, 4.405, 7.99], [-8.02, 4.402, 7.995], [-15.996, 4.423, 8.008], [-19.992, 4.431, 8.031], [-6.008, 2.853, 8.016], [-1.981, 2.865, 8.019], [-14.039, 2.828, 8.02], [-17.994, 2.866, 8.018], [-9.976, 2.8, 8.049], [-12.001, 5.841, 9.655], [-3.983, 5.73, 9.967], [-8.081, 5.706, 9.987], [-19.962, 5.786, 10.017], [-15.94, 5.739, 10.003], [-6.04, 1.255, 9.998], [-13.95, 1.312, 10.071], [-1.98, 1.337, 10.056], [-17.934, 1.326, 10.042], [-10.067, 1.315, 10.133], [-4.045, 4.38, 11.894], [-8.302, 4.286, 11.853], [-15.696, 4.356, 11.899], [-13.462, 3.096, 11.897], [-6.164, 2.893, 11.903], [-19.852, 4.489, 11.991], [-1.874, 2.967, 12.018], [-17.819, 2.91, 12.026], [-10.598, 3.097, 12.03], [-3.708, 5.319, 14.06], [-8.401, 5.006, 14.092], [-15.722, 4.878, 14.208], [-19.802, 5.076, 14.311], [-6.364, 1.936, 14.279], [-1.184, 1.848, 14.292], [-18.759, 1.886, 14.29], [-13.706, 1.905, 14.269], [-16.035, 1.859, 14.301], [-11.018, 4.77, 14.347], [-10.787, 2.0, 14.461], [-4.488, 3.154, 14.752], [-12.328, 0.555, 15.708], [-17.453, 0.444, 15.771], [-17.398, 3.355, 15.783], [-2.316, 3.236, 15.888], [-12.376, 3.4, 15.817], [-2.129, 0.314, 15.88], [-7.188, 0.432, 15.958], [-7.409, 3.293, 15.992], [-9.802, 4.754, 16.524], [-19.833, 1.92, 16.574], [-14.92, 1.856, 16.54], [-9.811, 1.91, 16.624], [-4.834, 4.704, 16.631], [-4.847, 1.818, 16.677], [-14.756, 4.705, 16.657], [-19.876, 4.736, 16.816], [-3.552, 0.404, 17.464], [-11.077, 3.372, 17.452], [-16.116, 3.334, 17.446], [-8.579, 0.437, 17.495], [-13.6, 0.506, 17.455], [-18.611, 0.507, 17.52], [-6.111, 3.286, 17.549], [-1.107, 3.26, 17.567], [-12.328, 1.908, 18.343], [-17.345, 1.92, 18.375], [-2.373, 1.858, 18.429], [-12.316, 4.806, 18.374], [-17.309, 4.789, 18.398], [-2.338, 4.718, 18.466], [-7.394, 1.895, 18.496], [-7.284, 4.783, 18.501], [-19.853, 0.424, 19.232], [-4.853, 0.419, 19.248], [-9.856, 0.425, 19.192], [-14.845, 0.45, 19.173], [-19.824, 3.28, 19.255], [-4.811, 3.269, 19.212], [-9.844, 3.306, 19.183], [-14.846, 3.324, 19.171], [-1.087, 1.862, 20.129], [-6.076, 1.87, 20.144], [-11.082, 1.88, 20.061], [-16.076, 1.887, 20.07], [-18.565, 4.733, 20.102], [-3.613, 4.717, 20.147], [-8.6, 4.726, 20.127], [-13.571, 4.741, 20.068], [-17.336, 0.465, 20.986], [-2.349, 0.443, 21.012], [-7.314, 0.425, 21.039], [-12.344, 0.462, 20.983], [-17.299, 3.33, 20.999], [-2.332, 3.303, 21.022], [-7.369, 3.281, 21.042], [-12.329, 3.305, 20.973], [-19.807, 4.736, 21.823], [-4.87, 4.743, 21.845], [-9.847, 4.739, 21.804], [-14.812, 4.734, 21.774], [-19.844, 1.896, 21.849], [-4.826, 1.902, 21.844], [-9.826, 1.861, 21.787], [-14.839, 1.877, 21.795], [-18.584, 0.467, 22.722], [-3.599, 0.464, 22.73], [-8.569, 0.434, 22.74], [-13.584, 0.434, 22.705], [-1.074, 3.335, 22.729], [-6.124, 3.304, 22.759], [-11.079, 3.29, 22.691], [-16.062, 3.321, 22.707], [-17.344, 1.908, 23.598], [-2.33, 1.907, 23.603], [-7.358, 1.887, 23.672], [-12.335, 1.863, 23.566], [-17.319, 4.754, 23.6], [-2.316, 4.774, 23.594], [-7.346, 4.736, 23.694], [-12.325, 4.71, 23.593]]}}], "notes_on_the_results": {"notes": ["the search could add or remove atoms at the chemical potentials given, as if from a reservoir, and the interface energy includes what that gained; had the two crystals been their only source, with pure elements left over or the alloy's proportions shifted, the same cells would give 1.66 J/m², or less if those elements reacted in turn"]}, "run_times": ["structure search with the learned potential PET-MAD, 4 runs (224 to 314 atoms): 812 to 1,176 s each on 16 vCPUs (AMD EPYC).", "r²SCAN relaxation in our DFT code, 2 runs (224 to 265 atoms): 355 to 357 s each on 60 vCPUs (AMD EPYC, Intel Xeon).", "r²SCAN single point in our DFT code (224 atoms): 502 s on 60 vCPUs (AMD EPYC).", "r²SCAN single point in our DFT code (265 atoms): 336 s on 60 vCPUs (Intel Xeon)."]}